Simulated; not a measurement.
{"formula": "Ba3Ti2NbO9", "space_group": "P-3m1", "property": "altermagnetism and spin splitting", "method": {"name": "r²SCAN+U (U = 1.4 eV on Ti)", "program": "dft", "known_error": "Its classing of a given order agreed with a second analysis for all 137 antiferromagnets in our tests, so it is as sure as the calculated order and structure."}, "notes": ["These values belong to the calculated collinear order, which may well not be the real one, and another order would have others.", "The remaining notes are on the crystal's structure and ground state.", "r²SCAN+U can choose the wrong magnetic order, or give one to a crystal that really has none."], "caution": "The crystal's structure or ground state is in some doubt; see the notes after the results.", "structure": {"cell": {"a": 5.707, "c": 6.994}, "sites": [["Ba", "1a", 0, 0, 0], ["Ba", "2d", "1/3", "2/3", 0.3311], ["Ti", "2d", "1/3", "2/3", 0.8412], ["Nb", "1b", 0, 0, 0.5], ["O", "3e", 0.5, 0, 0], ["O", "6i", 0.1666, 0.8334, 0.6668]], "relaxed_in": "r²SCAN+U (U = 1.4 eV on Ti)", "starting_structure": "a calculated one from the Alexandria database"}, "values": {"is_altermagnet": false, "largest_spin_moment_within_a_sphere_μB": 0.22}, "ground_state": {"method": "r²SCAN+U", "program": "dft", "energy_above_hull_meV_per_atom": 0, "magnetic_order": "antiferromagnetic", "kind_of_order_is_decided_in_this_method": false}, "notes_on_the_results": {"notes": ["In the calculated order, spins are parallel out to 5.71 Å, and opposed in all of the Ti–Ti pairs at 5.80 Å and in none at 6.95 Å. The real crystal's pattern can be another.", "It isn't an altermagnet, since a translation takes one spin's atoms to the other's, which makes the two spins' bands the same at every k-point. None of the orders that were searched is one.", "The remaining notes are on the crystal's structure and ground state.", "The magnetic order is undecided, since the lowest states are too close to rank with confidence.", "The Ti ions lie on a symmetry axis and, by a rough count from the net moment, may have their d level partly filled, and no run started from a Jahn–Teller distortion that alternates from ion to ion. So r²SCAN+U could have missed a gap that needs such a distortion, or an order of the orbitals or charges.", "The ground state's Fermi level lies about 0.4 eV above a gap of about 2.6 eV, with 2 electrons between them for every 30 atoms.", "The crystal comes out as a metal with its U, which suits insulators: a U favours moments, and an order of charges or orbitals that would open a gap can be missed."]}}